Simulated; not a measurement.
{"formula": "La2NiMnO6", "space_group": "P2_1/c", "property": "Bader charges", "method": {"name": "r²SCAN+U (U = 2.4 eV on Ni and 1.7 eV on Mn), with Bader's analysis of the density", "program": "our DFT code", "known_error": "In our tests on over 100 crystals, our DFT code's and VASP's mean charges of an element differed by 0.01 e in the median, and by about 0.3 e at most, in perchlorates, where our DFT code's match a calculation with all the electrons."}, "notes": ["A Bader charge is not an oxidation state: in a salt it's usually smaller, and in an alloy it also counts how the atoms share the space.", "Our own script averages the atoms' charges, and gives any maximum of the density on a bond between two like atoms of a non-metal or metalloid to those atoms.", "The remaining notes are on the crystal's structure and ground state.", "In our tests on oxides, the gap in r²SCAN with a U missed measured ones by 0.5 eV on average, and was about as often too wide as too narrow.", "r²SCAN+U can choose the wrong magnetic order, or give one to a crystal that really has none."], "structure": {"cell": {"a": 5.512, "b": 5.472, "c": 9.491, "beta": 125.34}, "sites": [["La", "4e", 0.2546, 0.022, 0.7498], ["Ni", "2a", 0, 0, 0], ["Mn", "2d", 0.5, 0, 0.5], ["O", "4e", 0.1909, 0.0081, 0.2585], ["O", "4e", 0.2713, 0.7185, 0.0361], ["O", "4e", 0.3197, 0.2327, 0.0363]], "relaxed_in": "r²SCAN+U (U = 2.4 eV on Ni and 1.7 eV on Mn)", "starting_structure": "a calculated one from the Materials Project"}, "values": {"mean_charges_e": {"La": 2.16, "Ni": 1.35, "Mn": 1.97, "O": -1.27}, "mean_basin_volumes_Å3": {"La": 17.2, "Ni": 8.1, "Mn": 6.5, "O": 11.3}}, "ground_state": {"method": "r²SCAN+U", "program": "our DFT code", "energy_above_hull_meV_per_atom": 0, "magnetic_order": "ferromagnetic"}, "run_times": {"this_property": ["Our DFT code, r²SCAN+U single point with Bader charges (20 atoms, 200 k-points, spin-polarised): 45 s on 16 vCPUs (AMD EPYC)."]}}